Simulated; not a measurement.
{"formula": "Na2Ga2O2SeS", "space_group": "Pm", "property": "spin–orbit splittings at the band edges", "method": {"name": "r²SCAN with spin–orbit coupling", "program": "dft", "known_error": "In our tests on 11 semiconductors with no atom heavier than tellurium, r²SCAN's split-off energies were typically 5% under the measured ones (in Carrier and Wei, arXiv:cond-mat/0403409), while its gaps are usually too narrow, and its spin splittings have had only one test against measurement (Sakano et al., arXiv:1205.3005)."}, "notes": ["The bands, and so the gap, were made self-consistent with spin–orbit coupling, with no atom moved.", "Coordinates of k are in the reciprocal axes of the conventional cell.", "The remaining notes are on the crystal's structure and ground state.", "The gap in r²SCAN is typically 20 to 30% too narrow, by our tests."], "values": {"r²SCAN_gap_without_the_coupling_eV": 2.94, "r²SCAN_gap_with_the_coupling_eV": 2.92, "valence_top_at": "zone-boundary point k = (0, 0, 0.5)", "conduction_bottom_at": "Γ", "valence_spin_splitting_meV": 0, "valence_spin_splitting_coefficient_α_eV_Å": 0.18, "conduction_spin_splitting_meV": 0, "conduction_spin_splitting_coefficient_α_eV_Å": 0.09}, "structure": {"cell": {"a": 5.647, "b": 3.734, "c": 7.25, "beta": 90.12}, "sites": [["Na", "1a", 0, 0, 0], ["Na", "1a", 0.4884, 0, 0.5726], ["Ga", "1b", 0.0819, 0.5, 0.3967], ["Ga", "1b", 0.581, 0.5, 0.1628], ["O", "1b", 0.4102, 0.5, 0.3783], ["O", "1b", 0.9106, 0.5, 0.1816], ["Se", "1a", 0.9819, 0, 0.5898], ["S", "1a", 0.4911, 0, 0.9889]], "relaxed_in": "r²SCAN", "starting_structure": "a calculated one from the Open Quantum Materials Database"}, "ground_state": {"method": "r²SCAN", "program": "dft", "energy_above_hull_meV_per_atom": 9, "magnetic_order": "none"}, "notes_on_the_results": {"notes": ["Without the coupling, neither edge is a threefold level that lies clear of the other bands, so no split-off energy is given.", "Spins at the valence edge: the band's two branches lie within 1 meV of each other. Near the zone-boundary point k = (0, 0, 0.5) they part by 2αk, with a linear coefficient α of 0.18 eV Å along [0 1 0] and next to nothing across it. The spins keep mostly to one axis, roughly along [1 0 0]. Their component along it makes up 100% of their squared length, with each direction of k weighted by its splitting squared. Rashba's pattern makes up 50% of the spins' squared length, with the same weights.", "Spins at the conduction edge: the band's two branches lie within 1 meV of each other. Near Γ they part by 2αk, with a linear coefficient α of 0.09 eV Å along [0 1 0], 0.05 roughly along [2 0 1], and next to nothing at right angles to both. The spins circle round the point at right angles to k, in Rashba's pattern. Their component along any one axis makes up at most 77% of their squared length, with each direction of k weighted by its splitting squared. Rashba's pattern makes up 92% of the spins' squared length, with the same weights."]}, "run_times": {"this_property": ["r²SCAN+SOC single point with band energies (8 atoms, 60 k-points, with a search for the band edges over many further k-points): 14 s on 16 vCPUs (AMD EPYC)."]}}